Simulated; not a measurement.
{"fragment": "CH3", "formula": "CH3", "face": "Mo₅Si₃(110)", "about": "Part of a network of reactions for the thermal atomic layer deposition of Mo5Si3 on itself. The slab was cut from the crystal at rev-vdW-DF2's lattice (a = 9.661, c = 4.905 Å), and is 6.8 Å thick, with its lowest 39% of atoms held and Si outermost. In rev-vdW-DF2 it had the lowest surface energy of 18 endings of 3 low-index faces that aren't polar, each in its smallest cell, at chemical potentials midway between those of the film's equilibria with its two neighbouring solids. In rev-vdW-DF2's tests of this slab with Cl, CO and an adatom, a finer k-mesh than the energies' moved an energy of adsorption by up to 0.01 eV (0.7%), a wider cell (where the site was the same) by 0.010 eV (0.5%), and more held layers by 0.11 eV (5.8%), where the percentages are of those energies' mean size.", "method": "Plane-wave PAW DFT. rev-vdW-DF2 made the structures and vibrations, from starts that learned potentials proposed, and r²SCAN+rVV10, optB88-vdW and RPBE are single points on those structures. optB88-vdW is close kin to rev-vdW-DF2, so their agreement shows little, and RPBE has no dispersion, so it binds large fragments too weakly. A star marks what is adsorbed. Each fragment is alone in its cell on a clean face, where a film that grows is crowded and rough. Energies are electronic, with no zero-point energy unless they say so. The slab is Mo30Si24, with its lowest 21 atoms held, in a cell of 1.01 nm² by 22.5 Å, with a dipole correction. Its k-mesh is 2×2 shifted for structures and 3×3 for energies, which are extrapolated from a Gaussian smearing of 0.2 eV. Each energy had a search for lower electronic states. rev-vdW-DF2's also tested for a magnet, and the other methods have spin only where it found one. Free molecules and solids were relaxed in rev-vdW-DF2 too, in cells and meshes of their own, and each method has one cutoff for them and the slab. Atoms count as bonded within 1.22 times the sum of their covalent radii plus 0.1 Å, and hollows of different stacking aren't told apart. Wavenumbers are with the slab held still, so by the reduced mass the stretch of a bond to one of its atoms is too low, by up to about half where that atom is much the lighter.", "search": "The learned potential PET-MAD relaxed 32 starts, which were made by docking it at random sites. It then tried 16 changes to the lowest. Another learned potential relaxed 96 more starts. DFT relaxed 3 of the proposed structures.", "known_errors": ["Against 9 binding energies of H, O and small molecules on Ru, Rh and Ir, derived from measurements, the mean absolute error was 0.33 eV (29% of the mean size) in rev-vdW-DF2, 0.49 (43%) in r²SCAN+rVV10, 0.33 (29%) in optB88-vdW and 0.29 (25%) in RPBE. In rev-vdW-DF2, all of them were too strong. RPBE's error is mostly that of NH₃ and two alkanes, which it binds too weakly or not at all. In rev-vdW-DF2, 7 differences between them of over 0.2 eV (0.61 on average) were 25% off, and 100% had the right sign. So rev-vdW-DF2 missed our pass mark (0.2 eV and 25%, with differences under 50% off and 85% right in sign). Trends between faces are barely tested. No measured case had a halogen, a precursor or a large ligand, or was on Mo or a compound.", "A random 75 early fragments were searched again, about three times as hard and from another seed. In rev-vdW-DF2 that found a state over 0.1 eV lower (3% of a mean formation energy) in 6 of them, by at most 0.8 eV. The larger ones among them had had about 50 to 65 starts on PET-MAD, where later ones have 112."], "adsorption_energy_eV": {"reaction": "CH3(g) → CH3*", "unpaired_electrons_in_the_gas": 1, "rev-vdW-DF2": -2.36, "r²SCAN+rVV10": -2.26, "optB88-vdW": -2.3, "RPBE": -1.79, "range": "0.57 eV, 26% of their mean size (0.10 eV without RPBE)", "signs": "agree"}, "formation_energy_eV": {"reaction": "CH4(g) → CH3* + 0.5 H2(g)", "rev-vdW-DF2": 0.1, "r²SCAN+rVV10": 0.09, "optB88-vdW": 0.11, "RPBE": 0.58, "range": "0.49 eV, 223% of their mean size (0.02 eV without RPBE)", "signs": "agree"}, "desorption": {"about": "Whole, by detailed balance with an ideal gas, assuming that every collision sticks with no barrier, on 15 sites a nm². It may react sooner. The adsorbate's atoms vibrate harmonically on a rigid slab, with imaginary modes and those under 50 cm⁻¹ raised to that, which understates the entropy of what is loosely bound.", "°C": [200, 300, 400], "rev-vdW-DF2_zero_point_change_on_adsorbing_eV": 0.14, "free_energy_of_adsorption_at_10_Pa_eV": {"rev-vdW-DF2": [-1.09, -0.84, -0.59], "r²SCAN+rVV10": [-0.99, -0.74, -0.49], "optB88-vdW": [-1.03, -0.78, -0.53], "RPBE": [-0.51, -0.26, -0.02]}, "log10_rate_constant_per_s": {"rev-vdW-DF2": [-7.3, -3.1, -0.2], "r²SCAN+rVV10": [-6.2, -2.2, 0.6], "optB88-vdW": [-6.6, -2.6, 0.3], "RPBE": [-1.2, 1.9, 4.1], "range": [6.1, 5.0, 4.3], "range_without_RPBE": [1.1, 0.9, 0.8]}}, "in_rev-vdW-DF2": {"bonded": "C to 2 Mo; H to 1 Mo", "bonds_to_the_slab_Å": {"C1–Mo(s)": [2.24, 2.4], "H3–Mo(s)": [2.05]}, "own_bonds_Å": {"C1–H2": 1.1, "C1–H3": 1.14, "C1–H4": 1.1}, "bader_charge_e": -0.4, "bader_charges_e": {"C1": -0.42, "H2": 0.03, "H3": -0.03, "H4": 0.03}, "work_function_eV": {"clean": 4.92, "with_it": 4.71}, "d_band_centre_of_the_bonded_atoms_when_clean_eV": -0.32, "largest_move_of_a_slab_atom_Å": 0.15, "wavenumbers_cm-1": "160 290 301 427 650 690 1266 1269 1418 2543 2952 3021", "poses_and_their_eV_above_it_on_the_structures_mesh": [["C to 2 Mo; H to 1 Mo", 0.0], ["C to 1 Si", 0.03]], "structure_Å": "C1 0.00 0.00 1.05; H2 0.86 -0.41 1.60; H3 -0.78 -0.83 1.16; H4 -0.46 0.83 1.60; Mo(s) 0.79 0.85 -0.87; Mo(s) -0.99 -1.06 -0.87"}, "run_times": ["a search for a fragment's poses with the learned potential PET-MAD (58 atoms): 83 s on 16 vCPUs (AMD EPYC).", "relaxations with a learned potential, and not DFT (58 atoms): 11 s on one shared H100.", "rev-vdW-DF2 relaxation of a slab, 4 runs (54 to 58 atoms): 20 to 100 s each on 16 vCPUs (AMD EPYC, Intel Xeon).", "rev-vdW-DF2 single point on a slab, with a search for lower electronic states, 4 runs (54 to 58 atoms): 14 to 397 s each on 16 vCPUs (AMD EPYC, Intel Xeon).", "r²SCAN+rVV10 single point on a slab, with a search for lower electronic states, 2 runs (54 to 58 atoms): 105 to 141 s each on 16 vCPUs (Intel Xeon).", "optB88-vdW single point on a slab, with a search for lower electronic states, 2 runs (54 to 58 atoms): 19 to 26 s each on 16 vCPUs (AMD EPYC).", "RPBE single point on a slab, with a search for lower electronic states, 2 runs (54 to 58 atoms): 16 to 39 s each on 16 vCPUs (AMD EPYC, Intel Xeon).", "rev-vdW-DF2 force constants of an adsorbate by finite differences in the DFT code (58 atoms): 348 s on 16 vCPUs (Intel Xeon)."]}